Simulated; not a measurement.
{"formula": "AgAuNb2Se4", "space_group": "P-3m1", "property": "relaxed structure and formation energy", "method": {"name": "r²SCAN", "program": "dft", "known_error": "On compounds other than oxides and halides in our tests, it missed measured formation enthalpies by 0.06 eV per atom and volumes by 1.6% on average. Its competing phases and elements may have used any of our builds. Put on one zero, their energies agreed within 0.13 meV per atom in nine of ten, but about one magnetic run in fifty ended in another state."}, "notes": ["A learned potential took the relaxation's first steps, and DFT finished it. No distortion of lower symmetry was looked for, except any that an order of spins or orbitals brings, so the crystal may be unstable against one.", "The values with spin–orbit coupling rest on a further run, with no atom moved. All the others leave it out.", "The hull is built from a list of measured and predicted phases of these elements, in the same method. Most of those were relaxed by a learned potential and then loosely by DFT, which in a few left the potential's cell as it was.", "In our tests the cohesive energies of 22 transition metals missed by 0.4 eV per atom on average, and a compound carries its elements' errors in proportion.", "A label such as Se1 counts that element's sites, in the structure's order.", "Our list of phases has no other structure of this formula, so none was compared.", "r²SCAN puts Cu's and Ag's filled d levels too high, so such a compound's gap is typically 0.6 to 1.1 eV too narrow, and can close."], "caution": "Some of these results are doubtful; see the notes after them.", "structure": {"cell": {"a": 3.485, "c": 16.433}, "sites": [["Ag", "1a", 0, 0, 0], ["Au", "1b", 0, 0, 0.5], ["Nb", "2d", "1/3", "2/3", 0.2523], ["Se", "2c", 0, 0, 0.1527], ["Se", "2c", 0, 0, 0.3516]], "relaxed_in": "r²SCAN", "before_relaxation": {"source": "a calculated one from the Open Quantum Materials Database", "space_group": "P-3m1", "cell": {"a": 3.482, "c": 16.632}, "sites": [["Ag", "1a", 0, 0, 0], ["Au", "1b", 0, 0, 0.5], ["Nb", "2d", "1/3", "2/3", 0.252], ["Se", "2c", 0, 0, 0.1525], ["Se", "2c", 0, 0, 0.3512]]}}, "values": {"formation_energy_eV_per_atom": -0.694, "energy_above_hull_meV_per_atom": 80, "cohesive_energy_eV_per_atom": 4.35, "band_gap_eV": 0.0, "states_at_fermi_level_per_eV_per_atom": 0.13, "unenhanced_sommerfeld_coefficient_mJ_per_K2_per_mol_of_atoms": 0.3, "density_g_per_cm3": 7.75, "volume_Å3_per_atom": 21.61, "magnetic_order": "none", "formation_energy_with_spin_orbit_eV_per_atom": -0.686, "band_gap_with_spin_orbit_eV": 0.0, "states_at_fermi_level_with_spin_orbit_per_eV_per_atom": 0.13, "dimensions_of_bonding": 3, "is_polar": false, "nearest_neighbours_Å": {"Au–Se": 2.44, "Ag–Se": 2.51, "Nb–Se": 2.59}, "neighbours": {"Ag": "2 Se at 2.51 Å (180° apart)", "Au": "2 Se at 2.44 Å (180° apart)", "Nb": "6 Se at 2.59 Å and 6 Nb at 3.49 Å [NbSe₆ trigonal prism]", "Se1": "1 Ag at 2.51 Å and 3 Nb at 2.59 Å", "Se2": "1 Au at 2.44 Å and 3 Nb at 2.59 Å"}, "shortest_distances_of_other_pairs_Å": {"Ag–Ag": 3.49, "Au–Au": 3.49}, "lowest_mixture_of_other_formulas": [{"formula": "NbSe2", "space_group": "P6_3/mmc", "share_of_atoms": 0.75, "formation_energy_eV_per_atom": -1.006, "structure_is_from": "the Materials Project"}, {"formula": "AgAu", "space_group": "P4/mmm", "share_of_atoms": 0.25, "formation_energy_eV_per_atom": -0.079, "structure_is_by_analogy": true}], "energy_above_that_mixture_meV_per_atom": 80}, "notes_on_the_results": {"notes": ["The states at the Fermi level are averaged over about 0.1 eV. Its bands overlap so little that this average may be what gives it most of them, so they and the Sommerfeld coefficient are only rough.", "Through its 6 Se, Nb shares edges with 6 Nb. That count leaves out Ag and Au.", "The formation energy is relative to fcc Ag, fcc Au, bcc Nb and trigonal Se.", "No lower state came from starting with parallel spins.", "It has no gap, as the valence and conduction bands overlap, by at least 0.16 eV.", "With spin–orbit coupling it has no gap, as the valence and conduction bands overlap by at least 0.23 eV. Without it there is none, as they overlap by at least 0.16 eV. The two overlaps come from different k-points, so a change in them needn't all be the coupling's."]}, "run_times": {"relaxation_and_ground_state": ["The learned potential PET-MAD, first guess at the structure, which DFT may not use (8 atoms): 14 s on 4 vCPUs (Intel Xeon).", "r²SCAN single point, 5 runs (8 atoms): from 8 s (225 k-points, light settings) to 19 s (576 k-points) on 4 vCPUs (Intel Xeon), summing to 74 s.", "r²SCAN relaxation (8 atoms, 144 k-points, 5 steps): 15 s on 4 vCPUs (Intel Xeon).", "r²SCAN relaxation (8 atoms, 324 k-points, 4 steps): 8 s on 16 vCPUs (AMD EPYC).", "r²SCAN single point with band energies, 2 runs (8 atoms, 288 k-points): 8 s (bands at 168 k-points) and 10 s (bands at 440 k-points) on 16 vCPUs (AMD EPYC).", "r²SCAN single point with band energies, 2 runs (8 atoms, 288 k-points): 10 s (bands at 25 k-points) and 13 s (bands at 15 k-points) on 4 vCPUs (Intel Xeon).", "r²SCAN single point with density of states (8 atoms, 144 k-points, 1,152-point k-mesh for the density of states): 17 s on 4 vCPUs (Intel Xeon).", "r²SCAN+SOC single point with density of states (8 atoms, 144 k-points, 1,152-point k-mesh for the density of states): 11 s on 16 vCPUs (AMD EPYC).", "r²SCAN+SOC single point with band energies (8 atoms, 144 k-points, bands at 11 k-points): 5 s on 16 vCPUs (AMD EPYC).", "Together these used 21 vCPU-minutes."]}}